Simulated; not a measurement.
{"formula": "K4Er3ScO8", "space_group": "R-3m", "property": "point defect", "of": {"defect": "Cr on Sc's site"}, "method": {"name": "HSE06 supercell at one k-point, with the atoms held where r²SCAN left them after a search in PBEsol, and corrected for its size", "program": "VASP 6.6.1, with our DFT code for the band gap and the permittivities, and pydefect 0.10.1 for the correction", "known_error": "Twelve levels of V to Ni in five semiconductors, none an oxide or halide, lay 0.2 eV too near the valence band on average and up to 0.75."}, "notes": ["Charges from +3 to −3 were calculated, in a supercell of 64 atoms whose images lie 9.9 Å apart. There, at one mean-value k-point, away from Γ, VASP relaxed 39 defect structures with PBEsol, and then, with r²SCAN, the best at each charge that the defect held. A relaxation stops, often at its first step in the second functional, once it is predicted to gain under 4 meV more in the first or 8 meV in the second, and that gain is counted. One that runs out of steps may have up to 50 meV left. The size correction (after Kumagai and Oba) uses a static permittivity of 8.7 to 18.5 by axis.", "Only the nearest neighbours are listed, so longer bonds may be left out.", "The remaining notes are on the crystal's structure and ground state.", "Er is calculated as trivalent, with its 4f electrons held in the core, so their moment and levels are left out. Its PAW file is pslibrary's, regenerated with an added f projector that was set by agreement with VASP.", "The gap in r²SCAN is usually too narrow, but the 4f levels that are left out, above all Pr's and Tb's, can really lie inside a wide gap, and make the real one narrower still."], "caution": "Some of these results are doubtful; see the notes after them.", "values": {"host_band_gap_eV": 5.5, "stable_charges": [2, 1, 0, -1], "transition_levels": [{"charges": "+2/+1", "above_valence_band_eV": 0.49, "below_conduction_band_eV": 5.01}, {"charges": "+1/0", "above_valence_band_eV": 1.36, "below_conduction_band_eV": 4.14}, {"charges": "0/-1", "above_valence_band_eV": 4.17, "below_conduction_band_eV": 1.33}]}, "structure": {"cell": {"a": 6.724, "c": 18.493}, "sites": [["K", "3a", 0, 0, 0], ["K", "9e", 0.5, 0, 0], ["Er", "9d", 0.5, 0, 0.5], ["Sc", "3b", 0, 0, 0.5], ["O", "6c", 0, 0, 0.2285], ["O", "18h", 0.1617, 0.8383, 0.5607]], "relaxed_in": "r²SCAN", "starting_structure": "a calculated one from the Alexandria database"}, "ground_state": {"method": "r²SCAN", "program": "our DFT code", "energy_above_hull_meV_per_atom": 11, "magnetic_order_without_4f_moments": "none"}, "notes_on_the_results": {"notes": ["VASP then ran HSE06 on seven of the defect's structures and on the perfect cell, with the atoms held. Those are the states that were stable in r²SCAN or might become so, with any other spin that lay lowest in PBEsol but that neither of the two could hold, and the hybrid hasn't tested any other charge. The valence-band top is the perfect cell's highest level, moved by r²SCAN's step from its k-point to the true top, and the gap of 5.5 eV is HSE06's by our DFT code. The 4f electrons of Er are held in the core, so any band edge, level or trapping that they would bring is left out.", "As the Fermi level rises through the gap, the defect's charge goes from +2 to +1, then 0, then −1. (+2/+1) lies 0.49 eV above the valence-band top and 5.01 eV below the conduction-band bottom. (+1/0) lies 1.36 eV above the valence-band top and 4.14 eV below the conduction-band bottom. (0/−1) lies 4.17 eV above the valence-band top and 1.33 eV below the conduction-band bottom.", "Counting from the valence-band top, the study from r²SCAN's energies, in the same gap, has (+3/+2) at 0.61 eV; (+2/+1) at 1.06 eV; (+1/0) at 1.74 eV; (0/−1) at 4.46 eV; (−1/−2) at 5.49 eV.", "At a charge of +2, with one unpaired electron and 83% of the atoms' spin on one Cr, it has 6 O at 1.85 to 2.12 Å, where Sc had 6 O at 2.19 Å. At a charge of +1, with two unpaired electrons and 93% of the atoms' spin on one Cr, it has 6 O at 1.97 to 2.12 Å, where Sc had 6 O at 2.19 Å. At a charge of 0, with three unpaired electrons and 98% of the atoms' spin on one Cr, it has 6 O at 2.12 Å, where Sc had 6 O at 2.19 Å. At a charge of −1, with four unpaired electrons and 98% of the atoms' spin on one Cr, it has 6 O at 2.13 to 2.39 Å, where Sc had 6 O at 2.19 Å.", "In HSE06 some of the charge is in a band at a charge of −3, so that state is left out.", "At a charge of +3 and +1 at least one starting structure didn't settle, or rearranged the whole cell, and is left out. Where Cr has a partly filled d or f shell, its levels are less sure, since its structures and spins come from semilocal functionals, and a hybrid too can misplace such a shell.", "HSE06 often makes so wide a gap too narrow, by a few tenths of an eV or, in the widest, by over 2 eV, so levels may lie further from one edge or both than is given, and one just inside the true gap may be missed."]}, "run_times": {"this_property": ["Our DFT code, r²SCAN single point (16 atoms, 50 k-points): 3 s on 4 vCPUs (AMD EPYC).", "Our DFT code, HSE06 single point with band energies (16 atoms, 25 k-points, bands at 1 k-point): 52 s on 16 vCPUs (Intel Xeon).", "Our DFT code, r²SCAN single point with band energies (16 atoms, 108 k-points, bands at 4 k-points): 19 s on 4 vCPUs (Intel Xeon).", "Our DFT code, r²SCAN DFPT Γ-point phonons, permittivity and Born charges with their ground state (16 atoms, 50 k-points, 72-point k-mesh for the field's response in a reduced basis): 8.0 min on 16 vCPUs (Intel Xeon).", "pydefect, finite-size charge corrections, 42 runs: 2 to 3 s each on 4 vCPUs, summing to 95 s.", "Its runs, timed or not, include those on the perfect crystal, and the semilocal search for the defect's structures."]}}